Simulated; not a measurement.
{"formula": "Be2B", "space_group": "Fm-3m", "property": "the elastic constants, and the bulk, shear and Young's moduli", "method": {"name": "small strains, starting from the crystal as relaxed in rVV10", "program": "VASP 6.6.1", "run_in": "rVV10", "as_run": ["VASP strained the relaxed crystal, in rVV10."], "in_general": "The cell is strained slightly along each independent direction, its atoms are relaxed, and the elastic constants are read from the stresses, in the ground state's own method and magnetic order. The moduli are Hill's means for a dense polycrystal at 0 K. They say how a perfect crystal gives at first, and nothing of when it yields or breaks. Our DFT code, VASP or ABINIT gives the forces and stresses, and our own scripts fit the constants to them. Outside our DFT code they also relax the atoms, and they correct VASP's stress for its cutoff."}, "notes": ["VASP strained the relaxed crystal, in rVV10."], "structure": {"cell": {"a": 4.565}, "sites": [["Be", "8c", 0.25, 0.25, 0.25], ["B", "4a", 0, 0, 0]], "relaxed_in": "rVV10", "starting_structure": "a measured one from the Crystallography Open Database"}, "values": {"bulk_modulus_in_GPa": 147, "shear_modulus_in_GPa": 115, "Young's_modulus_in_GPa": 273}, "notes_on_the_results": {"notes": ["Elastic constants in GPa (atoms relaxed under strains of about 2%): C₁₁ = 263, C₁₂ = 89.3, C₄₄ = 138.", "A polycrystal, by Hill's mean: bulk modulus 147 GPa, shear modulus 115 GPa, Young's modulus 273 GPa, Poisson's ratio 0.19."]}, "run_times": {"this_calculation": ["The learned potential PET-OMat, finite-difference Hessian to precondition DFT's relaxation, 2 runs (3 atoms): 8 to 9 s each on 4 vCPUs (AMD EPYC).", "VASP, rVV10 relaxation in a fixed cell for the elastic constants, 2 runs (3 atoms, 23×23×23 k-mesh): 72 s (3 steps) and 1.8 min (2 steps) on 16 vCPUs.", "Together these used 48 vCPU-minutes."]}}